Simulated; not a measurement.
{"formula": "Cu2PdSi", "space_group": "I-4m2", "property": "Bader charges", "method": {"name": "r²SCAN, with Bader's analysis of the density", "program": "our DFT code", "known_error": "In our tests on over 100 crystals, our DFT code's and VASP's mean charges of an element differed by 0.01 e in the median, and by about 0.3 e at most, in perchlorates, where our DFT code's match a calculation with all the electrons."}, "notes": ["A Bader charge is not an oxidation state: in a salt it's usually smaller, and in an alloy it also counts how the atoms share the space.", "Our own script averages the atoms' charges, and gives any maximum of the density on a bond between two like atoms of a non-metal or metalloid to those atoms.", "Electrons between the atoms, as in an electride, count as an atom's unless the density has a maximum there."], "values": {"mean_charges_e": {"Cu": 0.13, "Pd": -0.53, "Si": 0.27}, "mean_basin_volumes_Å3": {"Cu": 10.8, "Pd": 15.4, "Si": 12.9}}, "structure": {"cell": {"a": 3.71, "c": 7.26}, "sites": [["Cu", "2a", 0, 0, 0], ["Cu", "2c", 0, 0.5, 0.25], ["Pd", "2b", 0, 0, 0.5], ["Si", "2d", 0, 0.5, 0.75]], "relaxed_in": "r²SCAN", "starting_structure": "a calculated one from the Alexandria database"}, "ground_state": {"method": "r²SCAN", "program": "our DFT code", "energy_above_hull_meV_per_atom": 100, "magnetic_order": "none"}, "run_times": {"this_property": ["Our DFT code, r²SCAN single point with Bader charges (4 atoms, 4,500 k-points): 54 s on 4 vCPUs (Intel Xeon)."]}}